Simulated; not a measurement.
{"formula": "Rb3CuS2", "space_group": "R-3c", "property": "relaxed structure and formation energy", "method": {"name": "r²SCAN+rVV10", "program": "dft"}, "notes": ["A learned potential took the relaxation's first steps, and DFT finished it. No distortion of lower symmetry was looked for, except any that an order of spins or orbitals brings, so the crystal may be unstable against one.", "The hull is built from a list of measured and predicted phases of these elements, in the same method. Most of those were relaxed by a learned potential and then loosely by DFT, which in a few left the potential's cell as it was.", "In our tests the cohesive energies of 22 transition metals missed by 0.4 eV per atom on average, and a compound carries its elements' errors in proportion.", "The formation energy is relative to bcc Rb, fcc Cu and orthorhombic S₈.", "r²SCAN+rVV10 puts Cu's and Ag's filled d levels too high, so such a compound's gap is typically 0.6 to 1.1 eV too narrow, and can close."], "values": {"formation_energy_eV_per_atom": -1.062, "energy_above_hull_meV_per_atom": 0, "cohesive_energy_eV_per_atom": 3.19, "band_gap_eV": 2.26, "gap_is_direct": true, "least_direct_gap_eV": 2.26, "density_g_per_cm3": 3.17, "volume_Å3_per_atom": 33.54, "magnetic_order": "none", "dimensions_of_bonding": 3, "is_polar": false, "nearest_neighbours_Å": {"Cu–S": 2.12, "Rb–S": 3.32}, "neighbours": {"Rb": "4 S (2 at 3.32 and 2 at 3.35 Å) [RbS₄, with angles of 83, 107, 108 and 125°]", "Cu": "2 S at 2.12 Å (180° apart)", "S": "1 Cu at 2.12 Å and 6 Rb (3 at 3.32 and 3 at 3.35 Å)"}, "shortest_distances_of_other_pairs_Å": {"Rb–Cu": 3.56, "Rb–Rb": 3.92}, "lowest_mixture_of_other_formulas": [{"formula": "Rb2S", "space_group": "Fm-3m", "share_of_atoms": 0.5, "formation_energy_eV_per_atom": -1.227, "structure_is_from": "the Materials Project"}, {"formula": "RbCuS", "space_group": "Cmcm", "share_of_atoms": 0.5, "formation_energy_eV_per_atom": -0.855, "structure_is_from": "OQMD"}], "energy_above_that_mixture_meV_per_atom": -21}, "structure": {"cell": {"a": 8.961, "c": 17.361}, "sites": [["Rb", "18e", 0.2798, 0, 0.25], ["Cu", "6b", 0, 0, 0], ["S", "12c", 0, 0, 0.1221]], "relaxed_in": "r²SCAN+rVV10", "before_relaxation": {"source": "a calculated one, made by putting other elements into a structure from the Materials Project or the Crystallography Open Database and relaxing it with the learned potential PET-OMat", "space_group": "R-3c", "cell": {"a": 9.12, "c": 17.605}, "sites": [["Rb", "18e", 0.2812, 0, 0.25], ["Cu", "6b", 0, 0, 0], ["S", "12c", 0, 0, 0.1217]]}}, "notes_on_the_results": {"notes": ["Learned potentials relaxed some other structures of this formula and put them higher, and DFT didn't calculate them, so one may still be lower. The nearest are in space groups I4_1/amd and P2_1/c, and are estimated to lie about 15 and 15 meV per atom higher.", "The relaxed crystal is itself among the listed phases, one built by analogy.", "No moments survive from a start with parallel spins.", "The band gap is direct, at Γ."], "on_the_method": {"known_error": "On compounds with a large volume per atom in our tests, it missed measured formation enthalpies by 0.06 eV per atom and volumes by 1.7% on average. Its competing phases and elements may have used any of our builds. Put on one zero, their energies agreed within 0.13 meV per atom in nine of ten, but about one magnetic run in fifty ended in another state."}}, "run_times": {"relaxation_and_ground_state": ["r²SCAN+rVV10 single point, 2 runs (12 atoms): 13 s (3×3×3 k-mesh, spin-polarised) and 17 s (5×5×5 k-mesh) on 4 vCPUs (Intel Xeon).", "r²SCAN+rVV10 relaxation (12 atoms, 3×3×3 k-mesh, 5 steps): 17 s on 4 vCPUs (Intel Xeon).", "r²SCAN+rVV10 single point with band energies (12 atoms, 3×3×3 k-mesh, bands at 42 k-points): 9 s on 16 vCPUs (Intel Xeon).", "r²SCAN+rVV10 single point with band energies (12 atoms, 3×3×3 k-mesh, bands at 3 k-points): 9 s on 4 vCPUs (Intel Xeon).", "Together these used 6.1 vCPU-minutes."]}}